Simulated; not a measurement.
{"formula": "Pt5InAs", "space_group": "P4/mmm", "property": "optical response and colour of a metal", "method": {"name": "r²SCAN", "program": "dft", "known_error": "In our tests on 21 metals, its reflectance near 633 nm missed the measured one by 4 percentage points in the median, but by 19 to 28 in copper, TiN and AuAl₂, and in an earlier test by 38 in VN."}, "notes": ["The spectrum is that of independent particles, without local fields or spin–orbit coupling. The free electrons' damping isn't calculated, but taken as 0.1 eV. The transitions between bands are smeared by 0.1 eV, and their lifetimes, which would smooth peaks and dips, are left out.", "A reflectance is a flat surface's at normal incidence, and the colour is that of its mirror reflection in daylight. They and ε are means over polarisations. The film is free-standing and has that mean ε, and the sunlight is AM1.5G. The sphere is far smaller than the wavelength, and a value for a range is a mean over photon energy.", "The lowest plasmon is taken as the first energy at which ε₁ rises through zero with an ε₂ under 2, or under 5 if that zero is sharp. The strongest peak of energy loss can lie far higher. Over 8 eV ε₁ often grazes zero, so the plasmon can be many eV wide, and another zero could have counted. Its energy hasn't been tested against measurement."], "values": {"unscreened_plasma_energy_of_free_electrons_eV": 3.06, "least_unscreened_plasma_energy_over_polarisations_eV": 2.84, "polarisation_of_plasmon_and_onset": "along c", "lowest_plasmon_eV": 18.46, "interband_onset_eV": null, "reflectance_percent": {"450 nm": 59, "550 nm": 64, "633 nm": 63, "650 nm": 63}, "permittivity_at_633_nm": {"ε1": -1.9, "ε2": 35}, "interband_ε2": {"0.5 eV": 13, "0.75 eV": 23, "1 eV": 37, "1.25 eV": 51, "1.5 eV": 49, "2 eV": 34, "3 eV": 14, "5 eV": 6.9}, "plasmonic_quality_−ε1/ε2_at_633_nm": 0.06, "colour_CIELAB": {"L*": 84, "a*": -2, "b*": 3, "C*": 4}, "sunlight_absorbed_by_an_opaque_piece_percent": 38, "daylight_through_a_10_nm_film_percent": 14, "width_of_hyperbolic_range_eV": 0.0, "absorption_of_a_small_sphere_in_water_um2_per_um3": {"400 to 700 nm": 13, "700 to 1350 nm": 2.5}, "mean_interband_ε2_from_800_to_2500_nm": 37}, "structure": {"cell": {"a": 4.021, "c": 7.105}, "sites": [["Pt", "1a", 0, 0, 0], ["Pt", "4i", 0, 0.5, 0.2857], ["In", "1c", 0.5, 0.5, 0], ["As", "1b", 0, 0, 0.5]], "relaxed_in": "r²SCAN", "starting_structure": "a calculated one from the Materials Project"}, "ground_state": {"method": "r²SCAN", "program": "dft", "energy_above_hull_meV_per_atom": 0, "magnetic_order": "none"}, "notes_on_the_results": {"notes": ["The free electrons' plasma energy is 3.06 eV (2.8 across c and 3.4 along c). The plasmon is given for light polarised along c, where the crystal conducts best. That polarisation's ε₁ first rises through zero at 0.45 eV, but with an ε₂ of 20 that is too damped to count as a plasmon. The lowest zero that is sharp, or has little loss, is the plasmon at 18.46 eV.", "Up to 8 eV, the mean ε₂ of the transitions between bands has a local peak of 55 at 1.4 eV. For light polarised along c, the ε₂ of the transitions between bands is already over 1 at 0.3 eV, the lowest energy that is looked at, so no onset is given. A clear window, in which it stays under 1 just above the plasmon, is looked for only where the plasmon lies under 5 eV.", "The absorption of a small sphere of it in water has no strong, clear peak between 0.5 and 5 eV, but rises to 58 μm² per μm³ by 5 eV. The sphere's plasmon needs ε₁ near −3.5 and a small ε₂.", "From 4.54 eV to 4.96 eV, ε₁ is negative for one polarisation and positive for another, and that is the widest of several such stretches. But to count as hyperbolic it has to be larger in size than ε₂ in both, and no such range is 0.05 eV wide. Within that stretch it comes nearest at 4.64 eV, where ε is 0.16 + 7.4i across c and −0.15 + 7.1i along c."]}, "run_times": {"this_property": ["r²SCAN single point with independent-particle optics (7 atoms, 486 k-points, 60 empty bands): 4.7 min on 4 vCPUs (AMD EPYC)."]}}